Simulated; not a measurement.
{"defect": "Al in place of Si", "passivant": "H", "place": "3.2 Å into the 4H-SiC from interface 1, the Si face, (0001), of 4H-SiC under SiO₂", "stack": "SiO₂ on the polar faces of 4H-SiC", "series": ["H beside an impurity on one Si site of 4H-SiC (at Si146) in a stack of SiO₂ on the polar faces of 4H-SiC, by the impurity", "H beside Al on the Si site of 4H-SiC in a stack of SiO₂ on the polar faces of 4H-SiC, by its depth at interface 1, the Si face, (0001), of 4H-SiC under SiO₂"], "model": "The clean cell has 282 atoms and is 11.1 × 11.1 Å in the plane. It repeats 15 Å of 4H-SiC and 11 Å of amorphous SiO₂, with no vacuum. In the plane the 4H-SiC has r²SCAN's lattice constant (a = 3.078 Å). The film is one small, fully bonded network of about 2.2 g/cm³, which stands in for the glass. Interface 1 has 11 Si–O bonds to the film, with one C adatom on three Si. Interface 2 has eight C–Si and three C–O bonds to the film. The cell is one of 48 networks that were annealed by switching bonds under a model of springs, with eight H atoms on chosen sorts of site. The learned potential PET-MAD relaxed the lowest, and r²SCAN chose among eight for a low energy, a clean gap, a small field in the channel and a usual density. The cell was aged until 47 anneals and pushes with PET-MAD proposed nothing that r²SCAN put 0.01 eV lower. r²SCAN then relaxed its atoms and its period. A real interface has many local structures, and this is only one.", "method": "Plane-wave PAW DFT in our DFT code, with waves that fade out about a cutoff of 510 eV and end at 561, the one k-point (¼, ¼, ¼) and 0.01 eV of Gaussian smearing. The meta-GGA r²SCAN and the screened hybrid HSE06 each relaxed all the atoms, at a fixed lattice. The learned potential PET-MAD, which knows no charge, relaxed 50 starts of the bare defect and 74 with the passivant, and proposed their forms. Rough neutral single points, and then the relaxed states' orbitals, suggested which charges could be stable with the Fermi level between about -0.2 and 3.4 eV on HSE06's scale below. No charge past ±4 was tried, nor past ±2 in a cell that differs from the clean one only by an O atom or an added H. r²SCAN relaxed the likeliest forms, and any that were built by rule, with the charge +1, 0 or −1 when bare and +2, +1 or 0 with the passivant. In each charge that the bare defect or the passivated one held, it also relaxed any new form among the lowest two that another learned potential found from those forms and 32 or more distortions. For the bare and the passivated defect that search had two rounds, whose starts and forms are counted together, repeats included. The second had more and other distortions, and handed up to twice as many forms to r²SCAN. HSE06 relaxed the lowest of them, and further starts. Each charge's lowest state was then solved again with a free spin and a search for lower electronic states. A charge counts only if it stays at the defect, and its periodic images are removed by this study's own solution of Komsa and Pasquarello's model for layered dielectrics. The single points are only of the charges that HSE06 holds. So small a cell can't show a shallow level. A layer's band edges are calculated apart, in the same functional on a k-mesh, and lined up by the potential at its inner atoms. They are the bulk material's, and lack a thin layer's confinement, though a monolayer's are those of the lone sheet. A crystal's have r²SCAN's shift from spin–orbit coupling, which nothing else has, and a glass's lie in the tails of its bands. No energy has vibrations or temperature.", "known_errors": "Against 10 measured activation energies of H₂'s reaction with dangling bonds and of the H's loss, with zero-point terms, HSE06 was 0.35 eV off on average (16% of their size). That missed our marks, but beat predicting no change between like cases. The others' mean misses were: HISS 0.36 eV (17%), r²SCAN 0.39 eV (18%). At the Si and Ge of a channel, its barriers counted from H₂ in the gas were on average 0.33 eV too low (21%), and its energies to free an H atom 0.48 eV too high (18%). Some of the measured barriers count from H₂ dissolved in the oxide, which could move that first error by 0.1 eV (6%) either way. Those are all in Si, SiGe, SiC or SiO₂, and no other material's, passivant's or step's energy was checked. r²SCAN's anharmonic X–H stretches were on average 2.6% from 12 measured ones, some of them on free surfaces. That failed our check, as it did no better between like cases than predicting no change. Against 10 measured levels of dangling bonds at Si and SiC under SiO₂, HSE06 was 0.58 eV off on average (28% of the gap). That failed our check, as it did no better between like cases than predicting no change. On Si its +1/0 levels were on average 0.31 eV too low (28%), and its 0/−1 levels 0.13 eV too high (12%). On SiC those of a C adatom over a second-layer C, which may not be the measured centre, were 2.01 eV too high (62%). On the hollow site, which was tried afterwards, its +1/0 level was 0.43 eV too low (13%), and its 0/−1 level 0.92 eV too high (28%). Against 46 measured levels of main-group defects in bulk crystals, placed in the middle of such stacks' channels, HSE06 gave a value for 43, and was 0.13 eV off on average (7% of the gap). That missed our marks, but beat predicting no change between like cases. Against 24 measured levels of transition metals placed likewise, HSE06 was 0.18 eV off on average (13% of the gap). That passed our check. Against 9 measured levels in insulators, which are less surely assigned, HSE06 gave a value for 7, and was 0.54 eV off on average (8% of the insulator's calculated gap), mostly too low. That missed our marks, but beat predicting no change between like cases. Against 36 measured valence offsets at insulators, HSE06 was 0.73 eV off on average (36% of their size), mostly too low. That missed our marks, but beat predicting no change between like cases. HSE06's isotropic hyperfine couplings were a median of 22% from 9 measured ones. That missed our marks, but beat predicting no change between like cases. This stack's HSE06 barrier for holes from 4H-SiC into amorphous SiO₂, at its (0001) face, is 0.64 eV (23%) under the median of 4 laboratories' measurements, which span 1.1 eV. This stack's HSE06 barrier for electrons from the valence edge of 4H-SiC into amorphous SiO₂, at its (0001) face, is 0.72 eV (12%) under one laboratory's measurement. A 4×4 k-mesh moved r²SCAN's formation energies of seven defects by up to 0.03 eV (about 1%) in a stack on Si that is 12 Å wide, and a Si vacancy's by 0.18 eV (about 5%) in one of 11 Å. The search for forms had one round unless the method says two, and it can miss a lower one, above all in a glass. After one round, a harder search put some charge over 0.1 eV lower in r²SCAN in 18 of 70 random defects, by 0.55 eV on average (19% of those formation energies) and up to 1.3. After two, a third round did so in 8 of 50 others, by 0.47 eV on average (23% of those formation energies) and up to 1.0. A state with fewer than two unpaired electrons had our DFT code's light search for lower electronic states, and its standard one lowered none of 180 such states. In 139 defects, VASP's r²SCAN levels on the same structures differed by 0.02 eV on average (0.8% of the first layer's HSE06 gap). In 73 cases drawn at random, a wider search from another seed found a passivated form over 0.1 eV lower in r²SCAN for 21, by up to 3.44 eV (74% of its binding energy). In 69 cases, VASP's r²SCAN binding energy on the same structures differed by 0.03 eV on average (0.5%).", "notes": ["The lone interstitial: In HSE06's charge +1 it brings the new bonds Si87–H283 and C102–H283. In HSE06's charge −1 it brings the new bonds Si76–H283, Si81–H283, Si87–H283 and Si116–H283.", "Bare: In HSE06's charge 0 the unpaired carrier is diffuse, with 38% of its spin near the defect and at most 14% on any atom, and the level 0/−1 lies near or past a band edge. So that may be a shallow state which this small cell confines, and whose depth it can't give.", "With the passivant: Other charges were tried only in r²SCAN, which gave none that HSE06 took up. This cell can't show a shallow level.", "Bare: In a separate study, in a cell of twice the area, charge 0 didn't stay at the defect or gave no result, so it may be bound only by the small cell."], "conventions": "Edges, levels and orbitals count from each functional's own valence edge of 4H-SiC, where that layer comes nearest to the bare defect, though a lone interstitial inside that layer counts from the edge at its own place. A built-in field makes that edge vary with depth, which moves any energy that changes the charge. A binding energy is what it takes to remove the passivant, and a reaction energy is negative where passivation gives energy off. An energy at an edge or at mid-gap has the Fermi level there in 4H-SiC, and each defect in its lowest held charge. Atoms keep their numbers in the clean stack, added ones follow those, and z runs across the layers. Each near atom is at its periodic image nearest the defect, so a bond may cross the cell's edge. An IAO charge is an atom's charge in our DFT code's intrinsic atomic orbitals.", "band_edges_eV": {"HSE06": {"4H-SiC": {"valence": 0.0, "conduction": 3.13}, "amorphous SiO₂": {"valence": -2.13, "conduction": 5.34}}, "HISS": {"4H-SiC": {"valence": 0.0, "conduction": 3.67}, "amorphous SiO₂": {"valence": -2.51, "conduction": 6.03}}, "TASK": {"4H-SiC": {"valence": 0.0, "conduction": 2.96}, "amorphous SiO₂": {"valence": -1.97, "conduction": 6.53}}, "r²SCAN": {"4H-SiC": {"valence": 0.0, "conduction": 2.6}, "amorphous SiO₂": {"valence": -1.72, "conduction": 4.64}}, "G₀W₀ from HSE06, in the bulk crystal, on HSE06's scale, with no like correction to the defect's levels": {"known_error": "G₀W₀'s edges aren't shown to be better than the hybrids'. It has no vertex terms or vibrations, its gap of Si is 1.41 eV, or 26% over the 1.12 measured at room temperature, and a start from r²SCAN made seven crystals' gaps 6 to 15% narrower.", "4H-SiC": {"valence": -0.68, "conduction": 3.01}}}, "binding_energy_eV": {"against a free H atom": {"with both in charge 0": {"HSE06": 2.93, "HISS": 3.27}, "at the valence edge": {"HSE06": 2.93, "HISS": 3.27, "r²SCAN": 2.74}, "at mid-gap": {"HSE06": 1.54, "HISS": 1.64, "r²SCAN": 1.44}, "at the conduction edge": {"HSE06": -0.03, "HISS": -0.19, "r²SCAN": 0.14}}, "against interstitial H, as found at one place 7.0 Å into the 4H-SiC": {"at the valence edge, where HSE06 gives that the charge +1": {"HSE06": 1.26, "r²SCAN": 1.39}, "at mid-gap, where HSE06 gives that the charge +1": {"HSE06": 1.43, "r²SCAN": 1.39}, "at the conduction edge, where HSE06 gives that the charge −1": {"HSE06": -1.25, "r²SCAN": -1.02}}}, "reaction_energy_at_mid-gap_eV": {"exchanging atoms with H₂ molecules": {"HSE06": 0.73, "HISS": 0.62, "r²SCAN": 0.9}}, "effect on the gap of 4H-SiC": {"bare, it has a level in the gap that may be shallow, as in HSE06 its carrier is diffuse; with the passivant, it is neutral across the gap": ["HSE06", "HISS"], "bare, it has the charge −1 across the gap, as a fixed charge or an ionised acceptor; with the passivant, it is neutral across the gap": ["r²SCAN"]}, "lowest_held_charges_as_the_Fermi_level_rises_through_that_gap": {"bare": {"HSE06": ["0", "−1"], "HISS": ["0", "−1"], "TASK": ["−1"], "r²SCAN": ["−1"]}, "passivated": {"HSE06": ["0"], "HISS": ["0"], "r²SCAN": ["0"]}}, "charge_transition_levels_eV": {"bare": {"0/−1": {"HSE06": 0.17, "HISS": 0.21}}, "passivated": "No deep level was found."}, "agreement_of_the_functionals": {"spread_of_the_binding_energy_at_mid-gap": "0.20 eV, or 13% of HSE06's binding energy", "all_give_the_reaction_with_the_elements_one_sign": true, "all_give_one_effect_on_the_gap": false}, "bare_at_mid-gap_in_HSE06": [{"charge": "−1", "net_spin_moment_mu_B": 0, "atoms": [{"atom": "Al283", "bonds_angstrom": {"C132": 1.979, "C130": 1.986, "C128": 1.987, "C161": 2.049}, "bond_angles_degrees": [107.7, 108.0, 108.9, 110.2, 111.0, 111.0], "iao_charge": 0.78}], "new_bonds_angstrom": {"C128–Al283": 1.99, "C130–Al283": 1.99, "C132–Al283": 1.98, "C161–Al283": 2.05}, "largest_move_of_a_host_atom_angstrom": {"within 5 Å": 0.13, "beyond": 0.06}, "included_correction_for_periodic_images_eV": 0.08}], "passivated_in_HSE06": [{"charge": "0", "net_spin_moment_mu_B": 0, "atoms": [{"atom": "Al283", "bonds_angstrom": {"H284": 1.824, "C130": 1.901, "C128": 1.903, "C132": 1.925}, "bond_angles_degrees": [78.2, 105.2, 105.8, 117.3, 118.3, 120.2], "iao_charge": 0.87}, {"atom": "H284", "bonds_angstrom": {"C161": 1.099, "Al283": 1.824}, "bond_angles_degrees": [137.9], "iao_charge": 0.14}], "new_bonds_angstrom": {"C128–Al283": 1.9, "C130–Al283": 1.9, "C132–Al283": 1.93, "C161–H284": 1.1, "Al283–H284": 1.82}, "largest_move_of_a_host_atom_angstrom": {"within 5 Å": 0.33, "beyond": 0.13}, "included_correction_for_periodic_images_eV": 0.0, "near_atoms_angstrom": {"Al283": [-0.07, -0.27, -0.87], "H284": [0.07, 0.27, 0.87], "C161": [-0.02, -0.18, 1.87], "C132": [0.37, 1.59, -1.07], "C128": [-1.89, -0.76, -1.09], "C130": [1.31, -1.56, -1.13], "Si177": [1.77, 0.26, 2.24], "Si149": [2.06, 1.99, -0.4], "Si147": [-0.94, 2.72, -0.37], "Si174": [-1.45, 0.98, 2.31], "Si173": [-0.41, -2.0, 2.08], "C164": [2.07, 1.99, 1.51], "C162": [-0.94, 2.7, 1.57], "Si140": [-2.21, -2.45, -0.42], "Si117": [0.36, 1.54, -2.95], "Si143": [0.83, -3.21, -0.48], "C101": [-0.07, -0.23, -3.55], "Si113": [-1.82, -0.74, -2.97], "Si115": [1.25, -1.5, -2.99]}}], "hydrogen's_vibrations_in_r²SCAN": {"charge": "0", "harmonic_modes_of_its_H_with_all_other_atoms_held_per_cm": [739, 951, 2909], "their_zero_point_energy_eV": {"H": 0.285, "D": 0.202}}, "higher_forms_with_the_passivant": {"charge 0": {"r²SCAN": [{"eV_higher": 0.37, "net_spin_moment_mu_B": 0, "new_bonds_angstrom": {"C128–Al283": 1.92, "C130–H284": 1.1, "C132–Al283": 1.91, "C161–Al283": 2.02, "Al283–H284": 1.69}}, {"eV_higher": 0.42, "net_spin_moment_mu_B": 0, "new_bonds_angstrom": {"C128–Al283": 1.92, "C130–Al283": 1.92, "C132–H284": 1.11, "C161–Al283": 2.04, "Al283–H284": 1.69}}, {"eV_higher": 0.61, "net_spin_moment_mu_B": 0, "new_bonds_angstrom": {"C128–Al283": 1.98, "C130–Al283": 1.99, "C132–Al283": 2.0, "Si147–H284": 1.76, "C161–Al283": 2.06, "C162–H284": 1.11}, "broken_bonds_angstrom": {"Si147–C162": 2.72}}]}}, "charges_tried_and_not_held_with_the_passivant": {"r²SCAN": {"+2": "a hole lay in the stack's own filled states, wholly or in part", "+1": "a hole lay in the stack's own filled states, wholly or in part"}}, "run_times": ["r²SCAN relaxation in our DFT code, 19 runs (282 to 283 atoms): 48 to 201 s each on 16 vCPUs (AMD EPYC).", "search of the defect's forms with the learned potential PET-MAD, 6 runs (282 to 283 atoms): 214 to 900 s each on 16 vCPUs (AMD EPYC, Intel Xeon).", "r²SCAN single point with a search for lower states in our DFT code, 4 runs (282 to 283 atoms): 88 to 113 s each on 16 vCPUs (AMD EPYC).", "r²SCAN rough single points on the proposed forms in our DFT code, 15 runs (282 to 283 atoms): 55 to 224 s each on 16 vCPUs (AMD EPYC, AMD EPYC 9755, Intel Xeon).", "r²SCAN relaxation in our DFT code, 15 runs (282 to 283 atoms): 10 to 20 s each on one H100.", "relaxations with a learned potential, and not DFT, 10 runs (282 to 283 atoms): 5 to 14 s each on one shared H100.", "r²SCAN single point with a search for lower states in our DFT code, 2 runs (282 to 283 atoms): 12 s each on one H100.", "HSE06 relaxation in our DFT code, 6 runs (282 to 283 atoms): 197 to 437 s each on 16 vCPUs (AMD EPYC).", "HSE06 single point with a search for lower states in our DFT code, 4 runs (282 to 283 atoms): 28 to 41 s each on one H200.", "HSE06 relaxation in our DFT code, 5 runs (282 to 283 atoms): 13 to 30 s each on one H100.", "HSE06 single point with a search for lower states in our DFT code, 3 runs (282 to 283 atoms): 31 to 36 s each on one H100.", "HISS single point with a search for lower states in our DFT code, 3 runs (282 to 283 atoms): 46 to 53 s each on one H100.", "HISS single point with a search for lower states in our DFT code (282 atoms): 53 s on one H200.", "TASK single point with a search for lower states in our DFT code, 2 runs (282 atoms): 11 to 19 s each on one H100.", "TASK single point with a search for lower states in our DFT code (282 atoms): 84 s on 16 vCPUs (AMD EPYC).", "r²SCAN displacements of hydrogen in our DFT code (283 atoms): 210 s on 16 vCPUs (AMD EPYC 9755)."]}